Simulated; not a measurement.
{"formula": "Cs5P5Se12", "space_group": "P-4", "property": "relaxed structure and ground state", "method": {"name": "HSEsol", "program": "dft", "in_general": "The crystal is relaxed with density functional theory in a plane-wave PAW code, using HSEsol, a hybrid of PBEsol with a quarter of exact exchange at short range, with spin. DFT starts from a learned potential's guess (PET-MAD or PET-OMat) where that lies near the starting structure, and from the starting structure too where the guess goes far. A few collinear magnetic orders are tried wherever a moment survives, and the relaxation keeps the starting symmetry unless such an order lowers it. All this is at 0 K, for perfectly ordered crystals, without zero-point energy, spin–orbit coupling, a Hubbard U or long-range dispersion forces. Here r²SCAN relaxes each crystal first and searches its magnetic orders. HSEsol then relaxes it again on a coarser k-mesh, and its energy is corrected to the usual mesh by the change that r²SCAN shows between the two. In HSE06, where we tested it, that leaves an error of about 2 meV per atom in an insulator, and up to 20 in a metal. Where both functionals give a crystal no moments and a gap of over 0.15 eV, and r²SCAN shows that the coarser mesh displaces its structure, that is corrected in the same way.", "caveats": ["HSEsol keeps HSE06's screening length, which HSE06's authors chose partly by its agreement with 13 solids' measured band gaps, and this crystal may have been among them."]}, "structure": {"cell": {"a": 13.969, "c": 7.496}, "sites": [["Cs", "2e", 0, 0, 0.2476], ["Cs", "4h", 0.0345, 0.3194, 0.2521], ["Cs", "4h", 0.3066, 0.3445, 0.7227], ["P", "2g", 0, 0.5, 0.7444], ["P", "4h", 0.1099, 0.7433, 0.7459], ["P", "4h", 0.1969, 0.6082, 0.7321], ["Se", "4h", 0.0358, 0.3166, 0.7455], ["Se", "4h", 0.1241, 0.5216, 0.9485], ["Se", "4h", 0.145, 0.8232, 0.5087], ["Se", "4h", 0.1457, 0.8148, 0.9913], ["Se", "4h", 0.1624, 0.539, 0.4842], ["Se", "4h", 0.3434, 0.6292, 0.7913]], "relaxed_in": "HSEsol", "starting_structure": "a measured one from the Crystallography Open Database", "before_relaxation": {"space_group": "P-4", "cell": {"a": 13.968, "c": 7.546}, "sites": [["Cs", "2e", 0, 0, 0.2477], ["Cs", "4h", 0.0355, 0.324, 0.2544], ["Cs", "4h", 0.3124, 0.3453, 0.7288], ["P", "2g", 0, 0.5, 0.754], ["P", "4h", 0.1125, 0.7436, 0.7463], ["P", "4h", 0.1994, 0.6076, 0.7322], ["Se", "4h", 0.0355, 0.3129, 0.7479], ["Se", "4h", 0.1275, 0.5222, 0.9526], ["Se", "4h", 0.1473, 0.822, 0.5089], ["Se", "4h", 0.1492, 0.8144, 0.991], ["Se", "4h", 0.1651, 0.5356, 0.4867], ["Se", "4h", 0.3466, 0.6302, 0.7868]]}}, "values": {"volume_Å3_per_atom": 33.24, "density_g_per_cm3": 4.01, "formation_energy_eV_per_atom": -0.708, "band_gap_eV": 2.25, "least_direct_gap_eV": 2.47, "magnetic_order": "none"}, "measured": ["Measured at 292 K: a = 13.968 Å and c = 7.546 Å (Chung et al., Chemical Communications, 2007; COD 7102351). The relaxed volume is 0.7% smaller. In the measured cell, the relaxed fractional coordinates put every atom within 0.10 Å of its measured place."], "notes_on_the_results": {"notes": ["Relaxed Cs₅P₅Se₁₂: space group P-4, 44 atoms in the primitive cell, 33.24 Å³ per atom, 4.01 g/cm³", "Neighbours: Cs1 has 8 Se (2 at 3.68, 4 at 3.75 and 2 at 3.81 Å), 2 Cs at 3.71 and 3.78 Å and 2 P at 3.90 Å [2 more Se at 4.45 Å]. Cs2 has 10 Se at 3.62 to 3.95 Å [1 more Se at 4.72 Å]. Cs3 has 9 Se at 3.68 to 4.04 Å [1 more Se at 4.62 Å]. P1 has 4 Se (2 at 2.33 and 2 at 2.61 Å). P2 has 3 Se (1 at 2.15, 1 at 2.16 and 1 at 2.20 Å), 1 P at 2.25 Å and 1 Cs at 3.90 Å. P3 has 3 Se (1 at 2.11, 1 at 2.15 and 1 at 2.27 Å) and 1 P at 2.25 Å. Se1 has 2 P at 2.20 and 2.61 Å (101° apart) and 3 Cs (1 at 3.70, 1 at 3.80 and 1 at 3.81 Å). Se2 has 2 P at 2.27 and 2.33 Å (86° apart) and 3 Cs (1 at 3.84, 1 at 3.88 and 1 at 3.93 Å). Se3 and Se4 have 1 P at 2.15 to 2.16 Å and 5 Cs at 3.62 to 3.90 Å. Se5 has 1 P at 2.15 Å and 4 Cs at 3.68 to 3.95 Å. Se6 has 1 P at 2.11 Å and 3 Cs (1 at 3.75, 1 at 3.96 and 1 at 4.04 Å).", "Formation energy: −0.708 eV per atom, from bcc Cs (space group Im-3m), black P (space group Cmce; measured enthalpies usually start from red P or else from white P, which lies higher) and trigonal Se (space group P3_121).", "Magnetism: no moments.", "r²SCAN had relaxed the crystal to 34.85 Å³ per atom.", "Band gap (HSEsol): 2.25 eV, indirect, from Γ to M. The least direct gap is 2.47 eV, at M. On this structure r²SCAN's gap is 1.83 eV, and its least direct gap is 2.01 eV."]}, "run_times": {"this_calculation": ["The learned potential PET-MAD, first guess at the structure, which DFT may not use (44 atoms): 14 s on 4 vCPUs (AMD EPYC).", "r²SCAN single point, 3 runs (44 atoms): from 24 s (8 k-points, spin-polarised) to 1.8 min (45 k-points) on 16 vCPUs (AMD EPYC), summing to 2.8 min.", "r²SCAN single point (44 atoms, 4 k-points): 24 s on 4 vCPUs (AMD EPYC).", "r²SCAN relaxation (44 atoms, 8 k-points, 7 steps): 72 s on 16 vCPUs (AMD EPYC).", "HSEsol relaxation (44 atoms, 4 k-points, 5 steps): 2.3 h on 32 vCPUs (Intel Xeon).", "r²SCAN single point with band energies, 3 runs (44 atoms, 8 k-points): from 43 s (bands at 18 k-points) to 96 s (bands at 45 k-points) on 16 vCPUs, summing to 3.4 min.", "HSEsol single point with band energies (44 atoms, 4 k-points, bands at 2 k-points): 5.5 min on 32 vCPUs (AMD EPYC).", "Together these used 80 vCPU-hours."]}}